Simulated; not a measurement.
{"formula": "Cu6As4S9", "space_group": "P1", "property": "point defect", "of": {"defect": "F on S's site", "site": ["S", "1a", 0.2493, 0.4914, 1.0094]}, "method": {"name": "r²SCAN supercell at one k-point, searched from several starting structures in PBEsol, corrected for its size, and set against HSE06's band edges", "program": "VASP 6.6.1, with our DFT code for the band edges and the permittivity, and pydefect 0.10.1 for the correction"}, "notes": ["F₂ is taken as no richer than at 1000 K and 1 bar, and all else is at 0 K.", "The remaining notes are on the crystal's structure and ground state.", "r²SCAN puts Cu's and Ag's filled d levels too high, so such a compound's gap is typically 0.6 to 1.1 eV too narrow, and can close."], "caution": "Some of these results are doubtful; see the notes after them.", "values": {"host_band_gap_eV": 1.11, "stable_charges": [0, -1], "further_charges_may_be_stable": true, "transition_levels": [{"charges": "0/-1", "above_valence_band_eV": 0.31, "below_conduction_band_eV": 0.8}], "formation_energy_with_fermi_level_at_valence_band_top_eV": {"+1": 2.07, "0": 1.5, "-1": 1.8}, "formation_energy_with_fermi_level_in_mid_gap_eV": 1.25, "growth_for_these_energies": {"favours_the_defect": "most", "chemical_potentials_from_elements_at_0_K_eV": {"F": -3.03, "S": -0.34}, "in_equilibrium_with": ["the phases into which the crystal would decompose, in its place", "elemental As", "solid As₄S₄ from the Materials Project", "solid AsF₃ from the Materials Project"]}, "unpaired_electrons": {"0": 1, "-1": 0}, "capture_of_a_carrier": {"charge_before": 0, "captures": "electron", "zero_phonon_line_eV": 0.8, "relaxation_energy_eV": 0.86, "mean_phonon_energy_meV": null, "huang_rhys_factor": null, "classical_barrier_to_nonradiative_capture_eV": null, "emission_peak_if_radiative_eV": null, "emission_width_at_300_K_eV": null}}, "structure": {"cell": {"a": 9.078, "b": 9.07, "c": 9.829, "alpha": 90.11, "beta": 107.75, "gamma": 109.44}, "sites": [["Cu", "1a", 0, 0, 0], ["Cu", "1a", 0.0441, 0.3502, 0.8063], ["Cu", "1a", 0.1327, 0.0503, 0.3971], ["Cu", "1a", 0.3369, 0.4508, 0.5994], ["Cu", "1a", 0.378, 0.7764, 0.4043], ["Cu", "1a", 0.4468, 0.143, 0.1904], ["Cu", "1a", 0.4979, 0.4978, 0.9969], ["Cu", "1a", 0.5759, 0.1692, 0.6014], ["Cu", "1a", 0.647, 0.5259, 0.3848], ["Cu", "1a", 0.6911, 0.9051, 0.1918], ["Cu", "1a", 0.8043, 0.5962, 0.8066], ["Cu", "1a", 0.8518, 0.9369, 0.6099], ["As", "1a", 0.091, 0.6983, 0.6134], ["As", "1a", 0.1764, 0.3894, 0.2177], ["As", "1a", 0.2558, 0.7536, 0.999], ["As", "1a", 0.2811, 0.0657, 0.7817], ["As", "1a", 0.5095, 0.8319, 0.7843], ["As", "1a", 0.756, 0.2549, 1.0007], ["As", "1a", 0.8713, 0.2854, 0.3738], ["As", "1a", 0.9286, 0.6106, 0.2052], ["S", "1a", 0.054, 0.1022, 0.8004], ["S", "1a", 0.0816, 0.4387, 0.5982], ["S", "1a", 0.1313, 0.7963, 0.3941], ["S", "1a", 0.2015, 0.1509, 0.2019], ["S", "1a", 0.2493, 0.4914, 1.0094], ["S", "1a", 0.3359, 0.1976, 0.6002], ["S", "1a", 0.4014, 0.5328, 0.3963], ["S", "1a", 0.4363, 0.8856, 0.2058], ["S", "1a", 0.4889, 0.2433, 0.9887], ["S", "1a", 0.549, 0.5988, 0.7955], ["S", "1a", 0.5932, 0.9258, 0.5995], ["S", "1a", 0.6343, 0.2735, 0.4048], ["S", "1a", 0.6999, 0.6543, 0.1972], ["S", "1a", 0.7409, 0.9893, 0.9866], ["S", "1a", 0.7831, 0.3352, 0.7942], ["S", "1a", 0.8367, 0.6815, 0.5946], ["S", "1a", 0.8799, 0.0429, 0.4027], ["S", "1a", 0.9964, 0.7473, 0.0107]], "relaxed_in": "r²SCAN", "starting_structure": "a measured one from the Crystallography Open Database"}, "ground_state": {"method": "r²SCAN", "program": "our DFT code", "energy_above_hull_meV_per_atom": 32, "magnetic_order": "none"}, "notes_on_the_results": {"notes": ["Charges from +1 to −1 were calculated, in a supercell of 76 atoms whose images lie 10.5 Å apart. There, at one mean-value k-point, away from Γ, VASP relaxed 13 defect structures with PBEsol, and then, with r²SCAN, the best at each charge that the defect held. A relaxation stops, often at its first step in the second functional, once it is predicted to gain under 4 meV more in the first or 8 meV in the second, and that gain is counted. One that runs out of steps may have up to 50 meV left. The size correction (after Kumagai and Oba) uses a static permittivity of 13.0 to 15.3 by axis, from our DFT code's perturbation theory with r²SCAN. That functional gives this crystal a direct gap of only 0.52 eV, so the permittivity is a rough one, from a coarse k-mesh that avoids the points of high symmetry. Of three sites it is on the one that is lowest at a charge of +1, by 0.06 and 0.21 eV in PBEsol. Its other charges were started only there, and on another site its levels may differ. Of the 18 sites that S has, only three were calculated.", "Aligned by the mean electrostatic potential, HSE06's valence-band top lies 0.54 eV below r²SCAN's, and its conduction-band bottom 0.07 eV above r²SCAN's, whose gap is 0.50 eV with the supercell's settings. Unless it is said below, a deep level stays put while those edges move, so its depth changes by that edge's shift.", "At a charge of 0, with one unpaired electron and 47% of the atoms' spin on one As, it has 1 As at 1.80 Å, where S had 2 Cu at 2.28 Å and 2 As at 2.36 to 2.43 Å (of which 2 Cu are now 3.05 to 3.15 Å away and 1 As is now 2.97 Å away), and lies 0.8 Å off the site. At a charge of −1, it has 1 As at 1.84 Å and 1 Cu at 2.41 Å, where S had 2 Cu at 2.28 Å and 2 As at 2.36 to 2.43 Å (of which 1 Cu is now 3.26 Å away and 1 As is now 2.96 Å away), and lies 1.0 Å off the site.", "These energies put the crystal 32 meV per atom above its competing phases of other formulas, so it is taken as level with them, which narrows the chemical potentials' range or fixes them.", "At a charge of 0 the defect can capture an electron from the conduction-band bottom, which frees 0.80 eV. The atoms then rearrange, by 11.0 amu^½ Å in mass-weighted distance, and give 0.86 eV to phonons, which is more than that, so it gives off no light. Of that relaxation, 0.03 eV is the correction for the cell's size, mostly for the ions' polarisation beyond it. The motion and its forces are only those within the cell. An atom moves by 1.5 Å or more, so that distance is too long if a like site lies nearer. By the forces that set off that motion, the phonons' mean energy is 8 meV, and so the Huang–Rhys factor is 112. The two states' parabolas cross 0.00 eV up, which is the classical barrier to capture without light. Any error in HSE06's gap passes into these energies. One pair of parabolas doesn't describe so long a move, so the phonons' energy, the Huang–Rhys factor and the barrier can't be trusted. In our tests in GaN, this method's emission peaks were 0.15 to 0.9 eV too low.", "Not every starting structure settled in the search for a distortion that traps a hole at a charge of −1, so a lower state at a charge of 0 may have been missed.", "The charge +1 would be stable if its energy weren't taken to move with the valence-band top from r²SCAN to HSE06. In our runs HSE06 gave about two thirds of such defects a positive charge, so any level near that band may be wrong, and +1 may be stable.", "At a charge of +1, where it isn't stable, the last carriers may be the band's own, which only so small a cell holds near the defect. The level (0/−1) lies inside r²SCAN's own valence band, and would leave the gap if it moved with that edge to HSE06's. Only the nearest neighbours are listed, so longer bonds may be left out."], "on_the_method": {"known_error": "Twenty donors' levels were 0.15 eV from measured ones on average, but the seven deeper than 0.1 eV were 0.4 off and the worst 1.4; formation energies were 0.5 eV off for Schottky and Frenkel pairs, nearly all in halides, and a like calculation of neutral oxygen vacancies was 0.8 eV off."}}, "run_times": {"this_property": ["Our DFT code, r²SCAN single point (38 atoms, 18 k-points): 11 s on 16 vCPUs (AMD EPYC).", "Our DFT code, HSE06 single point with band energies (38 atoms, 12 k-points, bands at 3 k-points): 6.2 min on 32 vCPUs (AMD EPYC).", "Our DFT code, r²SCAN single point with band energies (38 atoms, 36 k-points, bands at 4 k-points): 49 s on 16 vCPUs (AMD EPYC).", "Our DFT code, r²SCAN DFPT permittivity and Born charges with their ground state (38 atoms, 12 k-points): 25 min on 16 vCPUs (AMD EPYC).", "Our DFT code, r²SCAN DFPT Γ-point phonons with their ground state (38 atoms, 12 k-points): 8.3 min on 16 vCPUs (AMD EPYC).", "pydefect, finite-size charge corrections, 14 runs: 2 to 3 s each on 4 vCPUs, summing to 29 s.", "Its runs, timed or not, include those on the perfect crystal, and any on an element, but not those behind its hull of competing phases."]}}